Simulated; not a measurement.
{"formula": "NaLi2RhCl6", "space_group": "R3", "property": "band gap", "method": {"name": "HSE06, without phonons or spin–orbit coupling, but for the values that name the coupling", "program": "dft", "known_error": "In our tests on 13 compounds of Ru, Rh or Os without moments, to which it gave under 2.3 eV, HSE06's gap was always wider than the measured one, by 0.35 eV on average."}, "notes": ["If this gap lies between the filled and the empty d levels of Rh, excitations within that shell can absorb light far below it.", "HSE06's band edges were sought on its k-mesh, at points where the ground state's bands lie at or near their edges, and where its own levels pointed to a narrower gap. So a place that symmetry doesn't fix is usually taken from those bands, and is only rough.", "Coordinates of k are in the reciprocal axes of the conventional cell."], "values": {"band_gap_eV": 3.47, "gap_type": "indirect, but nearly direct", "valence_top_at": "zone-boundary point k = (0.5, 0, 0.5)", "conduction_bottom_at": "near k = (0.16, 0.25, 1.04)", "least_direct_gap_eV": 3.48, "least_direct_gap_at": "near k = (0.16, 0.29, 0.99)", "band_gap_with_spin_orbit_eV": 3.45}, "structure": {"cell": {"a": 6.346, "c": 17.579}, "sites": [["Na", "3a", 0, 0, 0], ["Li", "3a", 0, 0, 0.1893], ["Li", "3a", 0, 0, 0.7047], ["Rh", "3a", 0, 0, 0.5127], ["Cl", "9b", 0.0249, 0.3509, 0.1046], ["Cl", "9b", 0.0511, 0.6893, 0.2599]], "relaxed_in": "r²SCAN", "starting_structure": "a calculated one from the Alexandria database"}, "ground_state": {"method": "r²SCAN", "program": "dft", "energy_above_hull_meV_per_atom": 34, "band_gap_eV": 2.13, "magnetic_order": "none"}, "notes_on_the_results": {"notes": ["The gap with spin–orbit coupling is HSE06's, less the 0.02 eV that the coupling takes from the gap in r²SCAN on this structure."]}, "run_times": {"this_property": ["HSE06 single point with band energies (10 atoms, 4×4×4 k-mesh, bands at 3 k-points): 22 s on 16 vCPUs (Intel Xeon).", "r²SCAN+SOC single point with band energies (10 atoms, 4×4×4 k-mesh, with a search for the band edges over many further k-points): 26 s on 16 vCPUs (Intel Xeon).", "Together these used 13 vCPU-minutes.", "Of these, the runs added for a study of the band edges with spin–orbit coupling (methods run: r²SCAN+SOC) used 6.9 vCPU-minutes.", "A calculation may also rest on runs that weren't added for it."]}}